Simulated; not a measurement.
{"formula": "Y4PdAu3", "space_group": "Pmm2", "property": "surface energy and work function", "of": {"face": "(0 1 1)", "terminations": ["Au, with Y at 0.20 Å, Y at 1.19 Å, Au at 1.38 Å and Pd at 2.12 Å beneath it as cut", "Au, with Y at 0.25 Å beneath it as cut"]}, "method": {"name": "r²SCAN on a slab", "program": "dft", "known_error": "In our r²SCAN tests, work functions were 0.2 eV too low on average and up to 0.7 (37 faces of 16 crystals), and five elements' mean surface energies within 21% of measurement; compounds' are untested."}, "notes": ["The surface stress is rough: in our test on one face of a metal, it went from 0.8 to 1.9 N/m with the mesh and the thickness.", "The cut breaks 22.7 Y–Au (3.03 to 3.13 Å), 4.5 Y–Pd (3.03 Å), 2.3 Au–Au (3.00 Å) and 2.3 Pd–Au (2.95 Å) bonds per nm², for the two new faces together.", "The slab's two sides differ, so its energy and stress are their means, and any pair of numbers is in the order of the terminations.", "The slab is bare and stoichiometric. A learned potential (PET-OMat) chose its cut and starting positions, from which r²SCAN relaxed it, with its middle held. A reconstruction may have been missed, and no other thickness was tried.", "The values leave out spin–orbit coupling."], "structure": {"cell": {"a": 3.755, "b": 4.638, "c": 10.779}, "sites": [["Y", "1a", 0, 0, 0], ["Y", "1b", 0, 0.5, 0.2829], ["Y", "1c", 0.5, 0, 0.5106], ["Y", "1d", 0.5, 0.5, 0.7796], ["Pd", "1a", 0, 0, 0.729], ["Au", "1b", 0, 0.5, 0.5595], ["Au", "1c", 0.5, 0, 0.2318], ["Au", "1d", 0.5, 0.5, 0.0554]], "relaxed_in": "r²SCAN", "starting_structure": "a calculated one from the Alexandria database", "slab": {"atoms": 24, "thickness_A": 12.8, "surface_cell": {"a": 3.76, "b": 11.73, "gamma": 90.0}}}, "values": {"mean_surface_energy_J_per_m2": 1.38, "work_function_eV": [3.25, 3.26], "mean_tensile_surface_stress_averaged_over_directions_N_per_m": 0.4, "outer_atoms_move_out_from_slab_middle_A": [{"Au": -0.23}, {"Au": -0.23}]}, "ground_state": {"method": "r²SCAN", "program": "dft", "energy_above_hull_meV_per_atom": 0, "magnetic_order": "none"}, "notes_on_the_results": {"notes": ["Another cut of this face gives 1.4 J/m², as the mean of its two sides."]}, "run_times": {"this_property": ["The learned potential PET-OMat, first guess at the structure, which DFT may not use (8 atoms): 8 s on 4 vCPUs (AMD EPYC).", "The learned potential PET-OMat, screening and relaxations of candidate slabs, 3 runs (at most 112 atoms): from 22 s (1 face) to 2.8 min (13 faces) on 16 vCPUs (AMD EPYC), summing to 4.1 min.", "r²SCAN relaxation in a fixed cell, 5 runs (cell with vacuum): from 15 s (8 atoms, 80 k-points, 4 steps) to 3.8 min (48 atoms, 20 k-points, 4 steps) on 16 vCPUs (Intel Xeon), summing to 7.6 min.", "r²SCAN single point, 2 runs (8 atoms, 180 k-points, cell with vacuum): 78 to 89 s each on 4 vCPUs (Intel Xeon).", "r²SCAN single point, 7 runs: from 19 s (8 atoms, 1,260 k-points) to 5.7 min (48 atoms, 45 k-points, cell with vacuum) on 16 vCPUs (Intel Xeon), summing to 14 min.", "Together these used 6.9 vCPU-hours.", "These runs were for 5 cuts of its faces together."]}}